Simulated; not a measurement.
{"formula": "Ba4Pt3Ag", "space_group": "Pmm2", "property": "electric field gradients and quadrupole couplings", "method": {"name": "r²SCAN", "program": "dft", "known_error": "These runs use's own PAW data, which differ from the ground state's."}, "notes": ["The gradients are for atoms at rest. Vzz is the tensor's principal value of largest size. A coupling is the size of eQVzz/h, for the isotope's tabulated quadrupole moment Q (Stone, IAEA, INDC(NDS)-0833, 2021). A site's number counts its element's sites in the structure's order.", "Spin–orbit coupling is left out, which can move the gradients at and beside Pt. In our tests it moved some heavy elements' by next to nothing, and Bi's in Bi₂Se₃ by over half."], "caution": "Some of these results are doubtful; see the notes after them.", "values": {"sites": {"Ba1": {"Vzz_1e21_V_per_m2": -3.95, "asymmetry": 0.61, "isotope": "137Ba", "quadrupole_coupling_size_MHz": 22.5, "highest_NQR_line_MHz": 11.9}, "Ba2": {"Vzz_1e21_V_per_m2": -0.64, "asymmetry": 0.91, "isotope": "137Ba", "quadrupole_coupling_size_MHz": 3.66, "highest_NQR_line_MHz": 2.07}, "Ba3": {"Vzz_1e21_V_per_m2": -5.43, "asymmetry": 0.56, "isotope": "137Ba", "quadrupole_coupling_size_MHz": 31.0, "highest_NQR_line_MHz": 16.3}, "Ba4": {"Vzz_1e21_V_per_m2": 6.61, "asymmetry": 0.94, "isotope": "137Ba", "quadrupole_coupling_size_MHz": 37.7, "highest_NQR_line_MHz": 21.5}, "Pt1": {"Vzz_1e21_V_per_m2": 14.9, "asymmetry": 0.35, "Vzz_axis": "along a"}, "Pt2": {"Vzz_1e21_V_per_m2": 16.2, "asymmetry": 0.67, "Vzz_axis": "along a"}, "Pt3": {"Vzz_1e21_V_per_m2": 13.1, "asymmetry": 0.9, "Vzz_axis": "along a"}, "Ag": {"Vzz_1e21_V_per_m2": 8.82, "asymmetry": 0.61}}}, "structure": {"cell": {"a": 4.401, "b": 4.77, "c": 11.787}, "sites": [["Ba", "1a", 0, 0, 0], ["Ba", "1b", 0, 0.5, 0.2918], ["Ba", "1c", 0.5, 0, 0.5064], ["Ba", "1d", 0.5, 0.5, 0.766], ["Pt", "1a", 0, 0, 0.7205], ["Pt", "1b", 0, 0.5, 0.5619], ["Pt", "1c", 0.5, 0, 0.2126], ["Ag", "1d", 0.5, 0.5, 0.0785]], "relaxed_in": "r²SCAN", "starting_structure": "a calculated one from the Alexandria database"}, "ground_state": {"method": "r²SCAN", "program": "dft", "energy_above_hull_meV_per_atom": 31, "magnetic_order": "none"}, "notes_on_the_results": {"notes": ["By Löwdin's projections in the DFT code, Pt1's d orbitals hold 9.22 electrons, and dxy + dx²−y² − (dxz + dyz)/2 − dz² is −0.02, with z along the axis of Vzz; Pt2's d orbitals hold 9.21 electrons, and dxy + dx²−y² − (dxz + dyz)/2 − dz² is −0.02, with z along the axis of Vzz; Pt3's d orbitals hold 9.27 electrons, and dxy + dx²−y² − (dxz + dyz)/2 − dz² is −0.02, with z along the axis of Vzz. These counts move charge from anions to cations, so they compare only between sites with like neighbours, and to about 0.03 electron. A positive imbalance makes Vzz more positive, but uneven p orbitals, which aren't counted, often outweigh it.", "The gradient at Pt1, Pt2 and Pt3 is what is left of large parts that cancel.", "At Ba1, Ba2, Ba3, Ba4 and Ag, a coarser mesh of k-points may change the gradient by up to a quarter, or by 0.04 × 10²¹ V/m² where it is small.", "We haven't compared a gradient at Pt1, Pt2 and Pt3 with measurement, so the known error doesn't cover it.", "Where the asymmetry is near 1, Vzz's sign and axis say little."]}, "run_times": {"this_property": ["r²SCAN single point with electric field gradients (8 atoms, 1,560 k-points): 3.3 min on 4 vCPUs (Intel Xeon).", "r²SCAN single point with electric field gradients on a coarser k-mesh as a check (8 atoms, 792 k-points): 1.9 min on 4 vCPUs (Intel Xeon).", "r²SCAN single point (8 atoms, 336 k-points): 57 s on 4 vCPUs (AMD EPYC).", "Together these used 25 vCPU-minutes."]}}